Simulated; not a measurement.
{"formula": "C12H16NiO2S8", "space_group": "P-1", "property": "electric field gradients and quadrupole couplings", "method": {"name": "r²SCAN+rVV10", "program": "our DFT code", "known_error": "In our tests on 74 crystals, 83 quadrupole couplings of various elements lay typically 10% from the measured ones, and within 25% four times in five, though small ones can be far off."}, "notes": ["The gradients are for atoms at rest. Vzz is the tensor's principal value of largest size. A coupling is the size of eQVzz/h, for the isotope's tabulated quadrupole moment Q (Stone, IAEA, INDC(NDS)-0833, 2021). A site's number counts its element's sites in the structure's order.", "The gradient at Ni is less sure than the known error says. In our repeats of gradients over 0.3 × 10²¹ V/m² that passed our other checks, our DFT code's and VASP's sizes differed by over a quarter at 17 of 48 sites of Ni and 12 of 44 of Ir, against 4% of all others.", "Our tests had no ²H. Where water or a CH₃, NH₃ or NH₄ group turns, a measured coupling is an average, and can be far smaller."], "caution": "Some of these results are doubtful; see the notes after them.", "structure": {"cell": {"a": 7.586, "b": 7.965, "c": 8.769, "alpha": 97.57, "beta": 113.76, "gamma": 99.7}, "sites": [["Ni", "1a", 0, 0, 0], ["H", "2i", 0.2033, 0.206, 0.5185], ["H", "2i", 0.2399, 0.9162, 0.5548], ["H", "2i", 0.253, 0.7587, 0.6816], ["H", "2i", 0.3419, 0.4013, 0.802], ["H", "2i", 0.3659, 0.3973, 0.5258], ["H", "2i", 0.4108, 0.083, 0.2844], ["H", "2i", 0.43, 0.2102, 0.8223], ["H", "2i", 0.4613, 0.3131, 0.3494], ["C", "2i", 0.0959, 0.735, 0.2249], ["C", "2i", 0.1752, 0.6942, 0.1105], ["C", "2i", 0.2799, 0.7931, 0.5749], ["C", "2i", 0.3603, 0.2791, 0.5769], ["C", "2i", 0.4339, 0.3259, 0.7684], ["C", "2i", 0.4949, 0.8038, 0.6102], ["O", "2i", 0.4784, 0.1772, 0.5378], ["S", "2i", 0.0202, 0.0984, 0.7931], ["S", "2i", 0.1079, 0.6228, 0.3868], ["S", "2i", 0.1456, 0.8079, 0.9543], ["S", "2i", 0.313, 0.5358, 0.1198]], "relaxed_in": "r²SCAN+rVV10", "starting_structure": "a measured one from the Crystallography Open Database"}, "values": {"sites": {"Ni": {"Vzz_1e21_V_per_m2": 8.41, "asymmetry": 0.32, "isotope": "61Ni", "quadrupole_coupling_size_MHz": 32.9, "highest_NQR_line_MHz": 16.7}, "H1": {"Vzz_1e21_V_per_m2": 2.56, "asymmetry": 0.06, "isotope": "2H", "quadrupole_coupling_size_MHz": 0.177, "highest_NQR_line_MHz": 0.135}, "H2": {"Vzz_1e21_V_per_m2": 2.76, "asymmetry": 0.05, "isotope": "2H", "quadrupole_coupling_size_MHz": 0.191, "highest_NQR_line_MHz": 0.145}, "H3": {"Vzz_1e21_V_per_m2": 2.7, "asymmetry": 0.03, "isotope": "2H", "quadrupole_coupling_size_MHz": 0.187, "highest_NQR_line_MHz": 0.142}, "H4": {"Vzz_1e21_V_per_m2": 2.68, "asymmetry": 0.04, "isotope": "2H", "quadrupole_coupling_size_MHz": 0.185, "highest_NQR_line_MHz": 0.141}, "H5": {"Vzz_1e21_V_per_m2": 2.6, "asymmetry": 0.09, "isotope": "2H", "quadrupole_coupling_size_MHz": 0.18, "highest_NQR_line_MHz": 0.139}, "H6": {"Vzz_1e21_V_per_m2": 2.61, "asymmetry": 0.07, "isotope": "2H", "quadrupole_coupling_size_MHz": 0.18, "highest_NQR_line_MHz": 0.138}, "H7": {"Vzz_1e21_V_per_m2": 2.74, "asymmetry": 0.04, "isotope": "2H", "quadrupole_coupling_size_MHz": 0.19, "highest_NQR_line_MHz": 0.144}, "H8": {"Vzz_1e21_V_per_m2": 2.59, "asymmetry": 0.09, "isotope": "2H", "quadrupole_coupling_size_MHz": 0.179, "highest_NQR_line_MHz": 0.139}, "C1": {"Vzz_1e21_V_per_m2": -1.49, "asymmetry": 0.48}, "C2": {"Vzz_1e21_V_per_m2": -1.36, "asymmetry": 0.39}, "C3": {"Vzz_1e21_V_per_m2": 3.06, "asymmetry": 0.16}, "C4": {"Vzz_1e21_V_per_m2": 3.67, "asymmetry": 0.27}, "C5": {"Vzz_1e21_V_per_m2": 2.97, "asymmetry": 0.12}, "C6": {"Vzz_1e21_V_per_m2": 3.71, "asymmetry": 0.32}, "O": {"Vzz_1e21_V_per_m2": 18.6, "asymmetry": 0.95, "Vzz_axis": "at 32° to its shortest bond (to C)", "isotope": "17O", "quadrupole_coupling_size_MHz": 11.5, "highest_NQR_line_MHz": 3.06}, "S1": {"Vzz_1e21_V_per_m2": 12.6, "asymmetry": 0.59, "isotope": "33S", "quadrupole_coupling_size_MHz": 21.2, "highest_NQR_line_MHz": 11.2}, "S2": {"Vzz_1e21_V_per_m2": -26.3, "asymmetry": 0.63, "isotope": "33S", "quadrupole_coupling_size_MHz": 44.2, "highest_NQR_line_MHz": 23.5}, "S3": {"Vzz_1e21_V_per_m2": 12.2, "asymmetry": 0.71, "isotope": "33S", "quadrupole_coupling_size_MHz": 20.4, "highest_NQR_line_MHz": 11.0}, "S4": {"Vzz_1e21_V_per_m2": -26.5, "asymmetry": 0.64, "isotope": "33S", "quadrupole_coupling_size_MHz": 44.5, "highest_NQR_line_MHz": 23.7}}}, "ground_state": {"method": "r²SCAN+rVV10", "program": "our DFT code", "energy_above_hull_meV_per_atom": 202, "magnetic_order": "none"}, "notes_on_the_results": {"notes": ["By Löwdin's projections, O's p orbital along the axis of Vzz holds 1.24 electrons, and the two across it 1.75 each on average. These counts move charge from anions to cations, so they compare only between sites with like neighbours, and to about 0.03 electron. In our tests such counts followed large changes of a gradient, but not always those of about 10%.", "Where the asymmetry is near 1, Vzz's sign and axis say little.", "The remaining notes are on the crystal's structure and ground state.", "In our tests on crystals of molecules, so narrow a gap in r²SCAN+rVV10 was typically 40 to 50% narrower than HSE06's."]}, "run_times": {"this_property": ["Our DFT code, r²SCAN+rVV10 single point with electric field gradients (39 atoms, 100 k-points): 20 s on 16 vCPUs (AMD EPYC).", "Our DFT code, r²SCAN+rVV10 single point (39 atoms, 100 k-points): 34 s on 16 vCPUs (AMD EPYC).", "Together these used 14 vCPU-minutes."]}}